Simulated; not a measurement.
{"step": "Ru(cyclo[C(CH2CH2)CHCHCHCH])(dmpd)* → Ru(dmpd)* + cyclo[C(CH2CH2)CHCHCHCH]*", "abbreviations": {"dmpd": "2,4-dimethylpentadienyl, C7H11"}, "face": "Ru(10-11)", "about": "Part of a network of reactions for the thermal atomic layer deposition of Ru on itself. The slab was cut from the crystal at rev-vdW-DF2's lattice (a = 2.711, c = 4.276 Å), and is 6.5 Å thick, with its lowest 50% of atoms held. In rev-vdW-DF2 its surface energy is 10% above that of the lowest face that was tried, (0001). In rev-vdW-DF2's tests of this slab with Cl, CO and an adatom, a finer k-mesh than the energies' moved an energy of adsorption by up to 0.02 eV (1.0%), a wider cell (where the site was the same) by 0.008 eV (0.4%), and more held layers by 0.09 eV (4.8%), where the percentages are of those energies' mean size.", "method": "Plane-wave PAW DFT in our DFT code. rev-vdW-DF2 made the structures and vibrations, from starts that learned potentials proposed, and r²SCAN+rVV10, optB88-vdW and RPBE are single points on those structures. optB88-vdW is close kin to rev-vdW-DF2, so their agreement shows little, and RPBE has no dispersion, so it binds large fragments too weakly. A star marks what is adsorbed. Each fragment is alone in its cell on a clean face, where a film that grows is crowded and rough. Energies are electronic, with no zero-point energy unless they say so. The slab is Ru96, with its lowest 48 atoms held, in a cell of 1.59 nm² by 25 Å, with a dipole correction. Its k-mesh is 2×2 shifted for structures and 2×2 shifted for energies, which are extrapolated from a Gaussian smearing of 0.2 eV. Each energy had a search for lower electronic states. rev-vdW-DF2's also tested for a magnet, and the other methods have spin only where it found one. Wavenumbers are with the slab held still, so by the reduced mass the stretch of a bond to one of its atoms is too low, by up to about half where that atom is much the lighter. Reactants and products are each at their lowest found, and apart, from runs that aren't among those timed here. Atoms count as bonded within 1.22 times the sum of their covalent radii plus 0.1 Å, and hollows of different stacking aren't told apart.", "search": "The learned potential PET-MAD began 32 scans, and refined the lowest, which it also tried at 24 other places. Another learned potential climbed from 32 copies of the lowest tops. DFT tried 3 of the lowest paths, and a lower one may exist. Moves between sites and conformers are taken to be faster than the step. One calculator jumped between all these structures, which is the likely cause of any warning on its trajectory's energy.", "known_errors": ["Against 15 barriers of small molecules on Ru, Rh, Ir and NiAl, derived from measurements (three are those of functionals that match molecular beams, one of them RPBE), the mean absolute error was 0.41 eV (46% of the mean size) in rev-vdW-DF2, 0.50 (55%) in r²SCAN+rVV10, 0.35 (39%) in optB88-vdW and 0.16 (18%) in RPBE. On average rev-vdW-DF2 put the 7 from the gas 0.56 eV (77%) too low, the 5 splittings on the surface 0.29 eV (31%) too low and the 3 recombinations 0.28 eV (22%) too high. In rev-vdW-DF2, 29 differences between them of over 0.2 eV (0.87 on average) were 58% off, and 86% had the right sign. So rev-vdW-DF2 missed our pass mark (0.2 eV and 25%, with differences under 50% off and 85% right in sign). RPBE met it. Trends between faces are barely tested. No measured case had a halogen, a precursor or a large ligand, or was on Mo or a silicide.", "In all 26 whole reactions that were checked against tabulated enthalpies (of metal halides, carbonyls and RuO₄), all four methods put the way from the gaseous precursor to the film too far uphill, by a mean 1.6 to 1.9 eV a molecule (47% to 57% of the mean size). Their spread doesn't show this error, and how it's shared among the steps is unknown.", "A random 162 steps were searched again on PET-MAD alone, about three times as hard and from another seed. In rev-vdW-DF2 its top was over 0.1 eV lower (about 14% of a typical barrier) in 24, and that much higher in 11. Only 10 of the lower ones were converged saddles that lead to the products, and those were at most 0.5 eV lower.", "As a test of the program alone, VASP made r²SCAN+rVV10 single points on the same structures for 1099 steps of smaller fragments without spin. Its barriers differed from our DFT code's by a mean 0.004 eV (0.6% of their mean size), and by at most 0.03."], "outcome": "The top is a saddle that was converged on DFT's forces, with a negative curvature along its mode. DFT relaxations from its two sides gave the structures before and after it. Those could stop at 0.05 eV/Å, so either may be a shelf and no true minimum.", "top_above_the_reactants_eV": {"rev-vdW-DF2": 0.27, "r²SCAN+rVV10": 0.27, "optB88-vdW": 0.24, "RPBE": 0.29, "range": "0.05 eV, 19% of their mean size (0.03 eV without RPBE)"}, "reaction_energy_eV": {"rev-vdW-DF2": -0.26, "r²SCAN+rVV10": -0.28, "optB88-vdW": -0.22, "RPBE": -0.28, "range": "0.06 eV, 23% of their mean size (0.06 eV without RPBE)", "signs": "agree"}, "rates": {"about": "By transition-state theory, at kT/h over the highest in free energy of the top and the two sides, with no tunnelling, diffusion or count of equivalent paths. Where two fragments meet, a constant is per site, and is to be multiplied by both coverages. The adsorbate's atoms vibrate harmonically on a rigid slab, with imaginary modes and those under 50 cm⁻¹ raised to that, which understates the entropy of what is loosely bound.", "°C": [200, 300, 400], "forward": {"rev-vdW-DF2_zero_point_change_to_the_top_eV": -0.02, "rev-vdW-DF2_prefactor_over_the_top_at_300_°C_per_s": "5.7e+12", "log10_rate_constant_per_s": {"rev-vdW-DF2": [10.0, 10.5, 10.9], "r²SCAN+rVV10": [10.0, 10.5, 10.9], "optB88-vdW": [10.3, 10.8, 11.1], "RPBE": [9.8, 10.3, 10.7], "range": [0.5, 0.5, 0.4], "range_without_RPBE": [0.3, 0.3, 0.2]}}, "backward": {"rev-vdW-DF2_zero_point_change_to_the_top_eV": 0.02, "rev-vdW-DF2_prefactor_over_the_top_at_300_°C_per_s": "3.1e+12", "log10_rate_constant_per_s": {"rev-vdW-DF2": [6.7, 7.8, 8.5], "r²SCAN+rVV10": [6.5, 7.6, 8.3], "optB88-vdW": [7.4, 8.3, 8.9], "RPBE": [6.2, 7.3, 8.1], "range": [1.2, 1.0, 0.8], "range_without_RPBE": [0.9, 0.7, 0.6]}}}, "in_rev-vdW-DF2": {"apart": {"Ru(cyclo[C(CH2CH2)CHCHCHCH])(dmpd)*": "Ru to 5 Ru; C to 1 Ru (×8); H to 1 Ru (×2); C to 2 Ru (×2)", "Ru(dmpd)*": "Ru to 5 Ru; C to 2 Ru; H to 1 Ru; C to 1 Ru (×3)", "cyclo[C(CH2CH2)CHCHCHCH]*": "C to 2 Ru (×3); H to 1 Ru; C to 1 Ru (×3)"}, "along_the_path": {"before": {"eV_against_the_top_on_the_structures_mesh": -0.27, "parting_Ru1–C2_Å": 2.12, "bonded": "Ru to 5 Ru; C to 1 Ru (×8); H to 1 Ru (×2); C to 2 Ru (×2)"}, "top": {"eV_against_the_top_on_the_structures_mesh": 0.0, "parting_Ru1–C2_Å": 2.5, "bonded": "Ru to 5 Ru; C to 1 Ru (×8); C to 2 Ru (×2); H to 1 Ru"}, "after": {"eV_against_the_top_on_the_structures_mesh": -0.27, "parting_Ru1–C2_Å": 3.42, "bonded": "Ru to 5 Ru; C to 2 Ru (×3); H to 1 Ru (×2); C to 1 Ru (×7)"}}, "at_the_top": {"bonds_to_the_slab_Å": {"Ru1–Ru(s)": [2.31, 2.39, 2.63, 2.76, 2.97], "C2–Ru(s)": [2.23], "C8–Ru(s)": [2.13], "C9–Ru(s)": [2.3], "C11–Ru(s)": [2.22], "C13–Ru(s)": [2.17], "C15–Ru(s)": [2.39, 2.48], "C17–Ru(s)": [2.18, 2.34], "H19–Ru(s)": [1.99], "C20–Ru(s)": [2.2], "C25–Ru(s)": [2.23], "C27–Ru(s)": [2.35]}, "own_bonds_Å": {"Ru1–C2": 2.5, "C2–C5": 1.54, "C5–C8": 1.52, "C8–C9": 1.48, "C9–C11": 1.44, "C11–C13": 1.48, "C8–C15": 1.47, "C13–C15": 1.45, "C17–H19": 1.14, "C17–C20": 1.45, "C20–C21": 1.51, "C20–C25": 1.47, "C25–C27": 1.43, "Ru1–C28": 2.11, "C27–C28": 1.48, "C27–C31": 1.51}, "bader_charge_e": -0.95, "bader_charges_e": {"Ru1": 0.27, "C2": -0.27, "C5": 0.05, "C8": -0.1, "C9": -0.13, "C11": -0.13, "C13": -0.13, "C15": -0.15, "C17": -0.24, "C20": -0.07, "C21": 0.03, "C25": -0.12, "C27": -0.07, "C28": -0.19, "C31": 0.0}, "work_function_eV": {"clean": 5.2, "with_it": 4.04}, "d_band_centre_of_the_bonded_atoms_when_clean_eV": -1.37, "largest_move_of_a_slab_atom_Å": 0.22, "wavenumbers_cm-1": "198i 74 96 101 110 114 139 153 160 170 187 211 224 249 283 283 289 309 311 329 339 351 353 364 368 447 451 496 499 553 560 568 571 622 706 711 735 742 745 752 793 805 824 852 863 865 927 938 947 957 965 976 990 995 1000 1004 1025 1038 1048 1055 1131 1147 1157 1206 1227 1247 1249 1266 1290 1299 1319 1335 1340 1349 1350 1364 1383 1391 1408 1421 1426 1442 1450 2475 2713 2841 2848 2894 2902 2903 2912 2950 2956 2981 2987 3013 3028 3033 3055 3061 3091 3102", "structure_Å": "Ru1 0.00 0.00 1.38; C2 -2.18 0.73 2.37; H3 -2.23 -0.18 3.00; H4 -3.23 1.09 2.28; C5 -1.32 1.84 3.02; H6 -0.38 1.42 3.41; H7 -1.84 2.22 3.92; C8 -0.95 3.00 2.13; C9 -1.84 4.17 1.95; H10 -2.89 4.15 2.25; C11 -1.05 5.37 1.93; H12 -1.43 6.34 2.25; C13 0.37 4.99 2.05; H14 1.10 5.62 2.57; C15 0.42 3.54 2.11; H16 1.26 2.99 2.53; C17 5.28 -0.36 1.76; H18 5.95 0.38 2.21; H19 5.77 -1.40 1.75; C20 3.89 -0.36 2.21; C21 3.50 0.74 3.18; H22 4.22 1.57 3.11; H23 2.51 1.16 2.96; H24 3.50 0.36 4.21; C25 3.18 -1.65 2.17; H26 3.86 -2.52 2.16; C27 1.83 -1.96 2.51; C28 0.83 -1.01 3.04; H29 -0.01 -1.53 3.53; H30 1.23 -0.23 3.69; C31 1.50 -3.41 2.76; H32 0.51 -3.68 2.31; H33 1.38 -3.61 3.84; H34 2.27 -4.09 2.36; Ru(s) 1.49 0.85 -0.29; Ru(s) -0.49 -1.47 -0.33; Ru(s) -0.53 2.41 0.12; Ru(s) -2.33 0.32 0.18; Ru(s) 2.13 -1.70 0.20; Ru(s) -1.49 4.92 -0.20; Ru(s) 1.16 4.54 0.07; Ru(s) 6.03 -1.34 -0.23; Ru(s) 4.02 0.37 0.14"}}, "notes": ["Whatever has over nine atoms other than H is in a wider cell than the rest. Each energy is taken against its own cell's clean slab."], "doubts": ["Some of these results are doubtful; see the notes after them."], "notes_on_the_results": {"doubts": ["Ru(cyclo[C(CH2CH2)CHCHCHCH])(dmpd)* has a ring that lies on the slab, and holds its Ru by only one carbon, so it's well on the way to splitting."]}, "run_times": ["a search for a fragment's poses with the learned potential PET-MAD (130 atoms): 3,242 s on 16 vCPUs (Intel Xeon).", "a search for a step's saddles with the learned potential PET-MAD (130 atoms): 1,870 s on 16 vCPUs (Intel Xeon).", "rev-vdW-DF2 search for a saddle and its ends in our DFT code, with the learned potential PET-MAD choosing the steps (130 atoms): 1,852 s on 16 vCPUs (AMD EPYC).", "rev-vdW-DF2 relaxation of a slab in our DFT code (96 atoms): 107 s on 16 vCPUs (Intel Xeon).", "rev-vdW-DF2 single point on a slab in our DFT code, with a search for lower electronic states, 3 runs (96 to 130 atoms): 45 to 569 s each on 16 vCPUs (AMD EPYC, Intel Xeon).", "r²SCAN+rVV10 single point on a slab in our DFT code, with a search for lower electronic states, 2 runs (96 to 130 atoms): 422 to 753 s each on 16 vCPUs (Intel Xeon).", "optB88-vdW single point on a slab in our DFT code, with a search for lower electronic states, 2 runs (96 to 130 atoms): 58 to 223 s each on 16 vCPUs (AMD EPYC, Intel Xeon).", "RPBE single point on a slab in our DFT code, with a search for lower electronic states, 2 runs (96 to 130 atoms): 39 to 59 s each on 16 vCPUs (AMD EPYC).", "searches for saddles and their ends with a learned potential, and not DFT (130 atoms): 34 s on one shared H100.", "rev-vdW-DF2 force constants of an adsorbate by finite differences in our DFT code, 6 runs (130 atoms): 1,561 to 5,732 s each on 16 vCPUs (AMD EPYC, Intel Xeon)."]}